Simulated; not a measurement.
{"formula": "BaCaTi2O6", "space_group": "Amm2", "property": "spontaneous polarisation and its reversal", "method": {"name": "r²SCAN, by the Berry phase along a path from a relaxed non-polar structure, at 0 K", "program": "The DFT code, with our own scripts for that structure, the path, the branch and the barrier", "known_error": "In our tests on 22 ferroelectric phases, the polarisation at 0 K was typically 28% from the one measured at finite temperature and usually too high, by half or more in all five with barriers under 5 meV per atom. At worst it was 6.6 times the measured one in SrBi₂Ta₂O₉ and 3.5 times in Sn₂P₂S₆, or 1.9 and 2.3 times other published values, which we took up only after seeing those misses. No measurement tests the barrier or the field."}, "notes": ["The polarisation is the change from the reference, a non-polar structure halfway to the reversed crystal, on the one branch that the Berry phase follows over 6 points of a path from there to the crystal, which are interpolated and not relaxed. It is the charge that this route carries, and one that moves other atoms, or turns whole molecules, can give another size or the opposite sign.", "The reference was relaxed with its symmetry held, and is given with its own axes, origin and order of sites.", "The shifts of the crystal's sites run from the reference to the crystal, and are measured from the mean of the O atoms.", "The reference is the top of the path. Another route could be easier.", "The ideal field comes from the path's steepest slope of the energy against the polarisation, with the whole crystal turning over at once. Real crystals switch at far lower fields, by moving the walls between domains, if they don't break down first.", "The search went on to far references, which take a large shear, or a shift of over 1.2 Å for some atom or 0.56 Å as a root mean square.", "References were sought only in the crystal's primitive cell. An antipolar order that needs a larger cell wasn't tried, and could lie far lower, even below the crystal.", "The remaining notes are on the crystal's structure and ground state.", "The gap in r²SCAN is typically 20 to 30% too narrow, by our tests."], "values": {"spontaneous_polarisation_μC_per_cm2": 78.8, "switching_barrier_upper_bound_meV_per_atom": 18.7, "polar_well_depth_upper_bound_meV_per_atom": 18.7, "ideal_switching_field_upper_bound_MV_per_cm": 5.5, "its_components_along_the_axes_μC_per_cm2": {"c": -78.8}, "quanta_between_branches_μC_per_cm2": {"c": 109}, "shifts_along_the_polarisation_Å": {"Ba": 0.2, "Ca": 0.74, "Ti": 0.37, "O1": 0.27, "O2": -0.23, "O3": 0.01, "O4": -0.03}, "reference_band_gap_eV": 2.23, "reference_energy_above_the_crystal_meV_per_atom": 18.7, "reference_structure": {"space_group": "P4/mmm", "cell": {"a": 5.558, "c": 3.914}, "sites": [["Ba", "1a", 0, 0, 0], ["Ca", "1c", 0.5, 0.5, 0], ["Ti", "2e", 0, 0.5, 0.5], ["O", "2f", 0, 0.5, 0], ["O", "4k", 0.2563, 0.2563, 0.5]]}}, "structure": {"cell": {"a": 3.828, "b": 7.652, "c": 8.689}, "sites": [["Ba", "2a", 0, 0, 0], ["Ca", "2a", 0, 0, 0.4378], ["Ti", "4e", 0.5, 0.2386, 0.7302], ["O", "2b", 0.5, 0, 0.2481], ["O", "2b", 0.5, 0, 0.7929], ["O", "4d", 0, 0.2444, 0.271], ["O", "4e", 0.5, 0.213, 0.5264]], "relaxed_in": "r²SCAN", "starting_structure": "a calculated one, made by putting other elements into a structure from the Materials Project or the Crystallography Open Database and relaxing it with the learned potential PET-OMat"}, "ground_state": {"method": "r²SCAN", "program": "dft", "energy_above_hull_meV_per_atom": 31, "magnetic_order": "none"}, "notes_on_the_results": {"notes": ["The path has a gap at every point that was calculated.", "A far one, in space group P2/m, lies 854 meV per atom above the crystal. It gives no polarisation, since it has no gap, or one under 0.15 eV, in r²SCAN (whose gaps are usually too narrow)."]}, "run_times": {"this_property": ["r²SCAN relaxation, 3 runs (10 atoms): from 13 s (64 k-points, 5 steps) to 23 s (72 k-points, 9 steps) on 4 vCPUs (AMD EPYC), summing to 50 s.", "r²SCAN relaxation, 3 runs (10 atoms): from 7 s (300 k-points, 2 steps) to 17 s (576 k-points, 5 steps) on 16 vCPUs (AMD EPYC), summing to 32 s.", "r²SCAN single point with band energies, 2 runs (10 atoms, 64 k-points): 9 s (bands at 25 k-points) and 14 s (bands at 100 k-points) on 4 vCPUs (AMD EPYC).", "r²SCAN single point with Berry-phase polarisation, 6 runs (10 atoms, 324 k-points): 12 to 17 s each on 4 vCPUs (AMD EPYC), summing to 93 s.", "r²SCAN single point (10 atoms, 576 k-points): 11 s on 16 vCPUs (AMD EPYC).", "Together these used 23 vCPU-minutes."]}}